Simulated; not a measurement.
{"formula": "KOH", "space_group": "Cmc2_1", "property": "orbital make-up of the electronic states", "method": {"name": "r²SCAN, with Löwdin's projections of the states", "program": "our DFT code", "known_error": "In our tests on 61 crystals, our DFT code and VASP agreed within 0.05 eV on a centre and 1 point on a share nine times in ten, but another choice of orbitals often changes a share by 10 to 60% of itself, and typically moves a centre by 0.1 eV, or by 0.3 for an early metal's d and 0.7 for a metal's p."}, "notes": ["Our DFT code projects the states on free atoms' orbitals, made orthogonal by Löwdin's method, and our own script averages over energy, so counts and shares are approximate.", "A shell's centre is the mean energy of the middle 80% of its filled states, over all its element's atoms, and its marks are the means around their 10% and 90% points. Its count includes its share of the bonds, so a formally empty shell has one too.", "What a shell has below the lowest energy that is counted, as in the 2s bands of N, O and F, is left out, so its count can be short.", "Energies are from the valence-band top, and states are counted down to −12 eV, or −17 for K 3p. A shell may have gaps between its marks, so its centre is a mean and needn't be a level. Weight in a distant band can pull a mark far out, and the centre too.", "The shares of the highest filled and the lowest empty state are means over any states that are degenerate with them. Those within 0.3 eV can differ, since a flatter band nearby can outweigh that state.", "The remaining notes are on the crystal's structure and ground state.", "The gap in r²SCAN is typically 20 to 30% too narrow, by our tests."], "caution": "Some of these results are doubtful; see the notes after them.", "structure": {"cell": {"a": 3.922, "b": 10.479, "c": 3.966}, "sites": [["K", "4a", 0, 0.1398, 0], ["O", "4a", 0, 0.3945, 0.0205], ["H", "4a", 0, 0.4659, 0.864]], "relaxed_in": "r²SCAN", "starting_structure": "a calculated one from the Alexandria database"}, "values": {"filled_shells": {"K 3p": {"electrons_per_atom": 6.0, "centre_eV": -11.94, "lower_mark_eV": -12.2, "upper_mark_eV": -11.8}, "O 2p": {"electrons_per_atom": 5.2, "centre_eV": -1.34, "lower_mark_eV": -4.3, "upper_mark_eV": -0.3}, "H 1s": {"electrons_per_atom": 0.3, "centre_eV": -4.23, "lower_mark_eV": -4.4, "upper_mark_eV": -4.1}}, "shares_within_0.3_eV_of_the_valence_band_top_percent": {"O 2p": 97, "the rest": 3}, "shares_within_0.3_eV_of_the_conduction_band_bottom_percent": {"H 1s": 3, "O 2p": 2, "the rest": 95}, "shares_of_the_highest_filled_state_percent": {"O 2p": 99, "the rest": 1}, "shares_of_the_lowest_empty_state_percent": {"H 1s": 2, "O 2p": 1, "the rest": 97}}, "ground_state": {"method": "r²SCAN", "program": "our DFT code", "energy_above_hull_meV_per_atom": 0, "magnetic_order": "none"}, "notes_on_the_results": {"notes": ["The highest energy at which K 3p holds most of the states is −11.69 eV, and the next band begins 7.15 eV above that.", "The rest of the states lies in shells that aren't named, such as most elements' outer s, or in no orbital, as between the atoms. At the conduction-band bottom it is so large that the named shells are a poor description. Most metals' empty p shells aren't projected on, so their neighbours' counts and shares take in part of that weight."]}, "run_times": {"this_property": ["Our DFT code, r²SCAN single point with density of states (6 atoms, 7×7×7 k-mesh, 3,150-point k-mesh for the density of states): 10 s on 16 vCPUs (Intel Xeon)."]}}